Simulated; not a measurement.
{"formula": "Mg3ZnO4", "space_group": "Cm", "property": "surface energy and band edges", "of": {"face": "(1 0 0)", "terminations": ["2 Mg, with 2 O at 0.55 Å beneath it as cut", "2 O, with MgZn at 0.58 Å beneath it as cut"]}, "method": {"name": "r²SCAN on a slab", "program": "dft"}, "notes": ["The cut breaks 10.8 Mg–O (1.98 to 1.99 Å) bonds per nm², for the two new faces together.", "The slab's two sides differ, so its energy and stress are their means, and any pair of numbers is in the order of the terminations.", "The slab is bare and stoichiometric. A learned potential (PET-OMat) chose its cut.", "The remaining notes are on the crystal's structure and ground state.", "The gap in r²SCAN is typically 20 to 30% too narrow, by our tests."], "caution": "Some of these results are doubtful; see the notes after them.", "structure": {"cell": {"a": 11.656, "b": 3.274, "c": 5.655, "beta": 119}, "sites": [["Mg", "2a", 0, 0, 0], ["Mg", "2a", 0.2488, 0, 0.915], ["Mg", "2a", 0.498, 0, 0.5028], ["Zn", "2a", 0.7461, 0, 0.4172], ["O", "2a", 0.0554, 0, 0.723], ["O", "2a", 0.3032, 0, 0.3046], ["O", "2a", 0.5503, 0, 0.2197], ["O", "2a", 0.8053, 0, 0.8086]], "relaxed_in": "r²SCAN", "starting_structure": "an ordered model of a disordered alloy, made by putting other elements into a structure from the Materials Project or the Crystallography Open Database and relaxing it with the learned potential PET-OMat", "slab": {"atoms": 32, "thickness_A": 20.4, "surface_cell": {"a": 3.27, "b": 5.65, "gamma": 90.0}}}, "values": {"mean_surface_energy_J_per_m2": null, "ionisation_energy_eV": null, "electron_affinity_eV": null}, "ground_state": {"method": "r²SCAN", "program": "dft", "energy_above_hull_meV_per_atom": 82, "magnetic_order": "none"}, "notes_on_the_results": {"notes": ["As cut, the slab has an electric field inside, from a polar cut or from charge that passes between its sides, and it wasn't relaxed. Another termination of this face needn't have one. Such a field tilts a slab's levels, and makes its energy depend on its thickness. So its figures are unreliable, and none is given as a value.", "The remaining notes are on the crystal's structure and ground state.", "Another structure of this formula, one from the Materials Project in space group Pm-3m, lies 60 meV per atom below the crystal."], "on_the_method": {"known_error": "None applies, since it gives no value."}}, "run_times": {"this_property": ["The learned potential PET-OMat, first guess at the structure, which DFT may not use (8 atoms): 8 s on 4 vCPUs (Intel Xeon).", "The learned potential PET-OMat, screening and relaxations of candidate slabs, 5 runs (at most 128 atoms): from 26 s (1 face) to 4.2 min (14 faces) on 16 vCPUs (AMD EPYC), summing to 7.1 min.", "r²SCAN single point, 16 runs: from 14 s (32 atoms, 16 k-points, cell with vacuum) to 2.4 min (40 atoms, 153 k-points, cell with vacuum) on 16 vCPUs (AMD EPYC), summing to 9.2 min.", "r²SCAN single point, 8 runs: from 8 s (8 atoms, 144 k-points) to 34 s (32 atoms, 14 k-points, cell with vacuum) on 4 vCPUs (AMD EPYC), summing to 1.9 min.", "r²SCAN relaxation in a fixed cell, 6 runs (cell with vacuum): from 13 s (32 atoms, 10 k-points, 4 steps) to 45 s (48 atoms, 9 k-points, 5 steps) on 16 vCPUs, summing to 2.8 min.", "r²SCAN single point with band energies, 3 runs (cell with vacuum): from 32 s (48 atoms, 14 k-points, bands at 23 k-points) to 90 s (88 atoms, 8 k-points, bands at 22 k-points) on 16 vCPUs (AMD EPYC), summing to 2.8 min.", "r²SCAN single point with band energies, 2 runs (8 atoms, bands at 1 k-point): 6 s (48 k-points) and 6 s (80 k-points) on 4 vCPUs (AMD EPYC).", "HSE06 single point (8 atoms, 48 k-points): 7 s on 16 vCPUs (AMD EPYC).", "HSE06 single point, 3 runs (cell with vacuum): from 3.0 min (32 atoms, 4 k-points) to 7.5 min (56 atoms, 6 k-points) on 16 vCPUs (AMD EPYC), summing to 14 min.", "Together these used 9.7 vCPU-hours.", "These runs were for 6 cuts of its faces together."]}}